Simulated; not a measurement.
{"formula": "Li4FeNbTe2O12", "space_group": "P1", "property": "magnetic ground state among collinear orders", "method": {"name": "r²SCAN+U (U = 2.5 eV on Fe)", "program": "dft", "known_error": "On oxides and halides with a U in our tests, it told rightly whether a magnet has a net moment or is an antiferromagnet in 158 of 184, missed measured ordered moments by 0.3 μB on average, and gave an order to 10 of 11 that really have none. Its competing phases and elements may have used any of our builds. Put on one zero, their energies agreed within 0.13 meV per atom in nine of ten, but about one magnetic run in fifty ended in another state."}, "notes": ["The moments are spins alone, and a site's is that within a sphere whose radius is about 0.4 of its atom's shortest bond.", "A label such as O1 counts that element's sites, in the structure's order.", "The values with spin–orbit coupling rest on a further run, with no atom moved and the spins started along c. All the others leave it out.", "In our tests on oxides, the gap in r²SCAN with a U missed measured ones by 0.5 eV on average, and was about as often too wide as too narrow."], "caution": "Some of these results are doubtful; see the notes after them.", "structure": {"cell": {"a": 5.09, "b": 5.394, "c": 7.419, "alpha": 85.56, "beta": 89.89, "gamma": 89.93}, "sites": [["Li", "1a", 0, 0, 0], ["Li", "1a", 0.0044, 0.0303, 0.5373], ["Li", "1a", 0.5013, 0.3637, 0.9437], ["Li", "1a", 0.5076, 0.4785, 0.5261], ["Fe", "1a", 0.0031, 0.4442, 0.7315], ["Nb", "1a", 0.5035, 0.9204, 0.2369], ["Te", "1a", 0.0039, 0.4284, 0.2288], ["Te", "1a", 0.4997, 0.9219, 0.7334], ["O", "1a", 0.1286, 0.4082, 0.9893], ["O", "1a", 0.1884, 0.1119, 0.2891], ["O", "1a", 0.2001, 0.7447, 0.6587], ["O", "1a", 0.3151, 0.2241, 0.6688], ["O", "1a", 0.3181, 0.603, 0.2936], ["O", "1a", 0.3774, 0.9294, 0.98], ["O", "1a", 0.6313, 0.9142, 0.4824], ["O", "1a", 0.6694, 0.6089, 0.7825], ["O", "1a", 0.704, 0.2296, 0.16], ["O", "1a", 0.8045, 0.1045, 0.7866], ["O", "1a", 0.8238, 0.7342, 0.1628], ["O", "1a", 0.8786, 0.4073, 0.4686]], "relaxed_in": "r²SCAN+U (U = 2.5 eV on Fe)", "starting_structure": "a calculated one from the Alexandria database"}, "values": {"magnetic_order": "antiferromagnetic", "kind_of_order_is_decided_in_this_method": true, "net_moment_μB_per_formula_unit": 0.0, "site_moments_μB": {"Fe": [3.97, -3.97], "O1": [0.08, -0.08], "O3": [0.09, -0.09], "O4": [0.05, -0.05], "O8": [0.09, -0.09], "O10": [0.04, -0.04], "O12": [0.06, -0.06]}, "with_spin_orbit": {"sizes_of_spin_moments_μB": {"Fe": 3.97}}, "without_it_on_the_same_k_points": {"sizes_of_spin_moments_μB": {"Fe": 3.97}}, "list_of_orders": [{"order": "the ground state's order (spins opposed in all of the Fe–Fe pairs at 5.09 Å, all at 5.39 Å and none at 7.42 Å)", "energy_meV_per_magnetic_atom": -11.9}, {"order": "spins opposed in all of the Fe–Fe pairs at 5.09 Å, all at 5.39 Å and 1/3 at 7.42 Å", "energy_meV_per_magnetic_atom": -11.8}, {"order": "spins opposed in none of the Fe–Fe pairs at 5.09 Å, all at 5.39 Å and 2/3 at 7.42 Å", "energy_meV_per_magnetic_atom": -7.4}, {"order": "spins opposed in none of the Fe–Fe pairs at 5.09 Å, all at 5.39 Å and all at 7.42 Å", "energy_meV_per_magnetic_atom": -6.9}, {"order": "parallel spins", "energy_meV_per_magnetic_atom": 0}]}, "ground_state": {"method": "r²SCAN+U", "program": "dft", "energy_above_hull_meV_per_atom": 13}, "notes_on_the_results": {"notes": ["By their coarse meshes of k-points, the list's energies can be several meV off.", "The crystal's relaxation moved far from the starting structure.", "Spins are opposed in all of the Fe–Fe pairs at 5.09 Å and in all at 5.39 Å. The spins form alternating (110) layers, 3.7 Å apart.", "This is the lowest state found from nine collinear starts. The list's distances and energies, per Fe, are from rougher runs with fewer k-points, on the structure relaxed from parallel spins. With the full k-points, and relaxed only where that promised a gain, this state lies 11.9 meV per Fe below parallel spins. Relaxing this order promised next to no gain, so its structure is the one to which the parallel start relaxed. The list leaves out further states, from −3.6 up."]}}